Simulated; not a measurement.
{"subject": "ZnO with Be on 1.39% of the Zn sites (5.9×10²⁰ cm⁻³)", "series": ["Dopants on 1.39% of the Zn sites of ZnO (5.9×10²⁰ cm⁻³)", "Be on Zn in ZnO"], "host": {"name": "ZnO", "space_group": "P6_3mc", "conventional_vectors_ang": {"a": [3.235, 0.0, 0.0], "b": [-1.618, 2.802, 0.0], "c": [0.0, 0.0, 5.212]}, "about": "Its lattice was relaxed beforehand in our DFT code, with r²SCAN.", "conduction_edge_at": "Γ", "valence_edge_at": "Γ"}, "cell": {"about": "One neutral dopant in a periodic cell with the undoped lattice, so the dopants form an ordered array, all of them substitutional, with no pairs, clusters or compensating defects. It doesn't show whether so much can be dissolved, or how much of it would be active in a real sample. In particular, one neutral dopant can't form a negative DX centre by taking another's electron.", "formula": "Zn71O72Be", "nearest_dopants_apart_ang": 11.2, "vectors_ang": [[-9.706, -5.604, 0.0], [-9.706, 5.604, 0.0], [0.0, 0.0, -15.635]]}, "structure": {"method": "r²SCAN in VASP 6.6.1 (our patched build), on a k-mesh of 3×3×3, through Γ, with our own optimiser. PBEsol first relaxed 6 starts with no symmetry in a cell of 72 atoms: the dopant on its site, with its neighbours moved out or in, with a bond broken in either of two ways, and shaken. r²SCAN then relaxed the lowest few there, each with the symmetry that it nearly had, and the best once more with no symmetry and a bond stretched. The lowest, and up to three others that might be lower at this concentration, were then relaxed in this cell. A form with less symmetry is taken only if it's lower by about 0.03 eV. In r²SCAN, a dopant whose valence differs from the replaced atom's began with a moment, and unless one is given lost it, or was lower without it. A hybrid's own relaxation, which wasn't run, might trap a carrier that this leaves free.", "site": "Zn site, beside 4 O", "point_group": "3m", "keeps_the_site's_symmetry": true, "dopant's_move_ang": 0.02, "bonds_ang": ["O 1.694", "O 1.709", "O 1.709", "O 1.709"], "the_replaced_atom's_bonds_ang": ["O 1.971", "O 1.971", "O 1.971", "O 1.978"], "atoms_near_the_dopant_ang": ["Be 0.000 0.000 0.000", "O 0.000 0.000 1.694", "O -1.400 -0.808 -0.555", "O 0.000 1.616 -0.555", "O 1.399 -0.808 -0.555", "Zn -1.572 -0.908 2.516", "Zn 0.000 1.816 2.516", "Zn 1.572 -0.908 2.516", "Zn -1.576 -0.910 -2.548", "Zn 0.000 1.819 -2.548", "Zn 1.575 -0.910 -2.548", "Zn 1.583 2.733 -0.025", "Zn 3.158 0.004 -0.025", "Zn -3.158 0.004 -0.025", "Zn 1.576 -2.737 -0.025", "Zn -1.576 -2.737 -0.025", "Zn -1.583 2.733 -0.025", "O 0.000 0.000 -3.280", "O -3.226 0.004 1.951", "O 1.609 -2.796 1.951", "O -1.609 -2.796 1.951", "O 1.616 2.792 1.951", "O -1.616 2.792 1.951", "O 3.226 0.004 1.951", "O 0.000 -3.746 -0.648", "O 3.244 1.873 -0.648", "O -3.244 1.873 -0.648"]}, "lattice_strain": {"method": "r²SCAN in VASP 6.6.1 (our patched build): the doped cell's stress, less the undoped cell's and corrected for the plane waves' cutoff and the forces left on its atoms, over the host's stiffness. This is the strain that would free the cell, to first order, averaged over the dopant's orientations. It includes the free carriers' own effect. The bands below are at the undoped lattice, and the gap's further change is the undoped host's under this strain, in r²SCAN.", "known_error": "Against measured lattices, for 17 dopants in Si, Ge, diamond, GaAs, GaSb and two oxides, the median error in the strain over the dopants' density was 0.25 Å³, or 9%, with every sign right, which passed our check. In those oxides, Nb's in SrTiO₃ was 1% too large, and Sn's in In₂O₃ 37% too small. It has no layered host.", "mean_linear_strain_percent": -0.242, "by_axis_percent": {"across c": -0.245, "along c": -0.236}, "linear_strain_over_the_dopants'_density_ang3": -4.12, "gap's_further_change_eV": 0.011}, "bands": {"method": "Each method is a self-consistent run in VASP 6.6.1 (our patched build) on the structure above, with a Gaussian smearing of 0.08 eV and no spin–orbit coupling. Our own script unfolds its orbitals by projecting them on the host's Bloch states. A doped cell's band edge is where most of the weight of the host's edge state has gone, so the dopant's own states may lie in the gap beyond it. Where the dopant splits degenerate states, an edge or valley is the mean of those that fold onto one k-point of the cell. Changes are from the same cell with no dopant, and an edge's own shift is against the mean potential at the cores of the host's atoms beyond the dopant's neighbours. A share on an atom is that of the weight within all the atoms' spheres. Carriers count as free where over half of their orbital (or 35%, if that gives a whole number of them) lies on the host's few states nearest the edge, or nearly all on its nearest dozen, and the edge itself holds some. Two filled orbitals that share one such state evenly count as one. The plane waves reach 430 eV, with the PAW files Be_GW, O_GW and Zn_GW. The array folds host states near the conduction edge onto each other, and the dopant's self-consistent potential mixes them. The scattering potential is the root-mean-square matrix element between those that first become nearly level, about 0.54 eV from the edge and 0.40 Å⁻¹ apart, times the cell's volume. Where a second band is nearly level at the same wavevector, the mean includes the element with it too, which may be zero by symmetry. In the Born approximation the rate of scattering between them goes as its square. It isn't a mobility, and says nothing of scattering between other states. It's left out where the dopant mixes them strongly with further levels.", "known_error": "For 11 isovalent dopants in tetrahedral hosts and In₂O₃, HSE06's change of gap, with the lattice free, always had the measured sign, and a median error of 0.02 eV, or 18% (15 to 34% in the meta-GGAs). It missed our check on the differences between one host's dopants. In our tests on F in ZnO and Al in Si, a cutoff of 620 eV with finer grids moved the meta-GGAs' change of gap, Fermi level and mass by at most 1%. For Al in 54 atoms of Si, a finer k-mesh moved HSE06's by 3%, 1% and under 1%. The array's shape matters. For 147 dopants in two shapes of cell, scaled to one concentration, r²SCAN's change of gap differed by a median of 0.012 eV (28% of it), and for one in ten by over 0.04 eV, or more than its own size.", "r²SCAN, a meta-GGA": {"k_mesh": "3×3×3, through Γ", "spin": "It was run without spin.", "outcome": "It gives no free carriers.", "undoped_gap_eV": 1.232, "gap_change_eV": 0.032, "conduction_edge": {"shift_eV": 0.008, "weight_kept_percent": 100, "on_the_dopant_percent": 0.4}, "valence_edge": {"shift_eV": -0.024, "weight_kept_percent": 97, "on_the_dopant_percent": 0.0}, "gap_between_the_cell's_filled_and_empty_bands_at_the_k_points_run_eV": 1.258, "conduction_band_at_the_level_that_one_electron_for_each_dopant_would_reach": {"slope_over_the_undoped_band's": 0.99, "with_only_the_seven_nearest_put_down_to_the_array": 0.99, "with_the_array's_own_slowing": 0.99, "weight_kept_percent": 99, "on_the_dopant_percent": 0.2, "on_the_replaced_atom_when_undoped_percent": 0.6}, "scattering_potential_for_electrons_eV_ang3": 45.0}, "TASK, a meta-GGA made for band gaps": {"k_mesh": "3×3×3, through Γ", "spin": "It was run without spin.", "outcome": "It gives no free carriers.", "undoped_gap_eV": 2.066, "gap_change_eV": 0.035, "conduction_edge": {"shift_eV": 0.009, "weight_kept_percent": 100, "on_the_dopant_percent": 0.3}, "valence_edge": {"shift_eV": -0.026, "weight_kept_percent": 97, "on_the_dopant_percent": 0.0}, "gap_between_the_cell's_filled_and_empty_bands_at_the_k_points_run_eV": 2.094, "conduction_band_at_the_level_that_one_electron_for_each_dopant_would_reach": {"slope_over_the_undoped_band's": 0.99, "with_only_the_seven_nearest_put_down_to_the_array": 0.99, "with_the_array's_own_slowing": 0.99, "weight_kept_percent": 99, "on_the_dopant_percent": 0.2, "on_the_replaced_atom_when_undoped_percent": 0.7}, "scattering_potential_for_electrons_eV_ang3": 54.0}, "LAK, a meta-GGA made for gaps and bonding": {"k_mesh": "3×3×3, through Γ", "spin": "It was run without spin.", "outcome": "It gives no free carriers.", "undoped_gap_eV": 1.463, "gap_change_eV": 0.03, "conduction_edge": {"shift_eV": 0.006, "weight_kept_percent": 100, "on_the_dopant_percent": 0.4}, "valence_edge": {"shift_eV": -0.024, "weight_kept_percent": 97, "on_the_dopant_percent": 0.0}, "gap_between_the_cell's_filled_and_empty_bands_at_the_k_points_run_eV": 1.487, "conduction_band_at_the_level_that_one_electron_for_each_dopant_would_reach": {"slope_over_the_undoped_band's": 0.99, "with_only_the_seven_nearest_put_down_to_the_array": 0.99, "with_the_array's_own_slowing": 0.99, "weight_kept_percent": 99, "on_the_dopant_percent": 0.2, "on_the_replaced_atom_when_undoped_percent": 0.7}, "scattering_potential_for_electrons_eV_ang3": 47.0}, "no_result": {"HSE06": "It wasn't run in this cell."}, "agreement": "The methods agree on the number of free carriers. At the undoped lattice the gap widens in r²SCAN, TASK and LAK."}, "run_times": ["PBEsol relaxation of a doped cell in VASP, 6 runs (72 atoms): 429 to 1,458 s each on 8 vCPUs (AMD EPYC, Intel Xeon).", "r²SCAN relaxation of a doped cell in VASP, 3 runs (72 to 144 atoms): 831 to 7,056 s each on 32 vCPUs (AMD EPYC, Intel Xeon).", "r²SCAN bands of the doped cell in VASP (144 atoms): 2,384 s on 32 vCPUs (AMD EPYC).", "r²SCAN bands of the undoped cell in VASP (144 atoms): 1,694 s on 32 vCPUs (AMD EPYC).", "TASK bands of the doped cell in VASP (144 atoms): 6,681 s on 32 vCPUs (AMD EPYC).", "TASK bands of the undoped cell in VASP (144 atoms): 2,910 s on 32 vCPUs (Intel Xeon).", "LAK bands of the doped cell in VASP (144 atoms): 2,753 s on 32 vCPUs (AMD EPYC).", "LAK bands of the undoped cell in VASP (144 atoms): 3,335 s on 32 vCPUs (AMD EPYC).", "r²SCAN stress of the doped cell in VASP (144 atoms): 4,172 s on 32 vCPUs (AMD EPYC).", "r²SCAN stress of the undoped cell in VASP (144 atoms): 1,878 s on 32 vCPUs (Intel Xeon)."]}